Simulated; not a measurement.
{"formula": "Sn3(P2O7)2", "space_group": "P-1", "property": "Mössbauer parameters", "of": {"nucleus": "119Sn"}, "method": {"name": "r²SCAN+rVV10", "program": "dft", "known_error": "In our tests its isomer shifts missed 27 measured ones by 0.12 mm/s on average, and its splittings were typically a quarter off, and too large for tin(II)."}, "notes": ["The parameters are for atoms at rest. Velocities are for the γ ray of 23.87 keV. The splitting has the sign of eQVzz, for the excited level's tabulated quadrupole moment Q of −132 mb (Stone, IAEA, INDC(NDS)-0833, 2021). A site's number counts its element's sites in the structure's order.", "The isomer shift is against CaSnO₃ or SnO₂, from the density at the nucleus by a straight line that is fitted to the measured shifts of 27 sites. How well it ranks similar crystals hasn't been tested.", "Spin–orbit coupling is left out, which can move the gradients at and beside Sn. In our tests it moved some heavy elements' by next to nothing, and Bi's in Bi₂Se₃ by over half.", "The remaining notes are on the crystal's structure and ground state.", "The gap in r²SCAN+rVV10 is typically 20 to 30% too narrow, by our tests."], "caution": "The crystal's structure or ground state is in some doubt; see the notes after the results.", "structure": {"cell": {"a": 5.483, "b": 6.984, "c": 9.005, "alpha": 90.8, "beta": 83.34, "gamma": 68.28}, "sites": [["Sn", "1a", 0, 0, 0], ["Sn", "2i", 0.1545, 0.6077, 0.3292], ["P", "2i", 0.2354, 0.6446, 0.7178], ["P", "2i", 0.3462, 0.3079, 0.9602], ["O", "2i", 0.0742, 0.5802, 0.6139], ["O", "2i", 0.0682, 0.852, 0.7987], ["O", "2i", 0.1938, 0.1801, 0.9073], ["O", "2i", 0.2343, 0.4181, 0.1101], ["O", "2i", 0.3218, 0.4731, 0.8357], ["O", "2i", 0.3558, 0.8135, 0.0604], ["O", "2i", 0.4908, 0.6437, 0.6332]], "relaxed_in": "r²SCAN+rVV10", "starting_structure": "a calculated one from the Alexandria database"}, "values": {"sites": {"Sn1": {"isomer_shift_mm_per_s": -0.35, "quadrupole_splitting_mm_per_s": -0.7, "Vzz_1e21_V_per_m2": 7.99, "asymmetry": 0.6, "Vzz_axis": "at 78° to its shortest bond (to O)"}, "Sn2": {"isomer_shift_mm_per_s": 3.54, "quadrupole_splitting_mm_per_s": 1.95, "Vzz_1e21_V_per_m2": -22.7, "asymmetry": 0.5, "Vzz_axis": "at 43° to its shortest bond (to O)"}}, "mean_isomer_shift_mm_per_s": 2.25}, "ground_state": {"method": "r²SCAN+rVV10", "program": "dft", "energy_above_hull_meV_per_atom": 47, "magnetic_order": "none"}, "notes_on_the_results": {"notes": ["By Löwdin's projections, Sn1's valence shell holds 0.74 s and 1.38 p electrons, of which the p orbital along the axis of Vzz holds 0.45 electrons, and the two across it 0.46 each on average; Sn2's valence shell holds 1.79 s and 1.19 p electrons, of which the p orbital along the axis of Vzz holds 0.56 electrons, and the two across it 0.31 each on average. These counts move charge from anions to cations, so they compare only between sites with like neighbours, and to about 0.03 electron. In our tests such counts followed large changes of a gradient, but not always those of about 10%. In a few test crystals an s electron was worth about +3.6 mm/s of shift, and a p electron −0.4.", "The remaining notes are on the crystal's structure and ground state.", "Another structure of this formula, one from the Materials Project in space group P2_1/c, lies 15 meV per atom below the crystal."]}, "run_times": {"this_property": ["r²SCAN+rVV10 single point with electric field gradients (21 atoms, 140 k-points): 16 s on 16 vCPUs (AMD EPYC).", "r²SCAN+rVV10 single point (21 atoms, 140 k-points): 23 s on 16 vCPUs (AMD EPYC).", "Together these used 10 vCPU-minutes."]}}